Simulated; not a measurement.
{"formula": "Nb14SnSb", "space_group": "Cmmm", "property": "plasma frequency and Fermi velocity", "method": {"name": "r²SCAN", "program": "The DFT code and BoltzTraP2 26.3.1", "known_error": "In our tests on 28 metals, its plasma frequencies missed the measured ones by 13% in the median and were mostly too high, most of all in the magnets Fe and FeSn, at 1.7 and 2.6 times the measured."}, "notes": ["BoltzTraP2 interpolated the bands from 2156 irreducible k-points. The sums over the Fermi surface are at 300 K, without spin–orbit coupling. The plasma frequency is Drude's, unscreened. All electrons are taken to have one mean free path λ, which isn't calculated. Correlations that make electrons heavier are left out."], "structure": {"cell": {"a": 6.919, "b": 9.181, "c": 9.258}, "sites": [["Nb", "2a", 0, 0, 0], ["Nb", "2b", 0.5, 0, 0], ["Nb", "4e", 0.25, 0.25, 0], ["Nb", "4f", 0.25, 0.25, 0.5], ["Nb", "8n", 0, 0.2503, 0.2567], ["Nb", "8o", 0.249, 0, 0.2416], ["Sn", "2c", 0.5, 0, 0.5], ["Sb", "2d", 0, 0, 0.5]], "relaxed_in": "r²SCAN", "starting_structure": "a calculated one from the Alexandria database"}, "values": {"plasma_frequency_eV": 4.41, "rms_fermi_velocity_1e5_m_per_s": 4.14, "resistivity_times_mean_free_path_1e-16_ohm_m2": 11.1, "lowest_plasma_frequency_eV": 3.8, "highest_plasma_frequency_eV": 5.38, "resistivity_times_mean_free_path_along_best_axis_1e-16_ohm_m2": 7.36, "resistivity_times_mean_free_path_along_worst_axis_1e-16_ohm_m2": 14.8}, "ground_state": {"method": "r²SCAN", "program": "dft", "energy_above_hull_meV_per_atom": 58, "magnetic_order": "none"}, "notes_on_the_results": {"notes": ["The plasma frequency is 5.38 eV along a, 3.88 along c and 3.80 along b, with a root mean square of 4.41. On their own k-mesh, these sums have 0.80 states per eV and atom at the Fermi level.", "The resistivity times λ is 7.36 × 10⁻¹⁶ Ω m² along a, 14.7 along b and 14.8 along c, with a harmonic mean of 11.1."]}, "run_times": {"this_property": ["r²SCAN single point with band energies, 11 runs (16 atoms, 144 k-points): from 11 s (bands at 140 k-points) to 94 s (bands at 320 k-points) on 16 vCPUs, summing to 9.4 min.", "BoltzTraP2, band interpolation and Boltzmann transport, 5 runs (16 atoms, 13 bands): from 4 s (55 irreducible k-points) to 36 s (2,156 irreducible k-points) on 4 vCPUs (AMD EPYC), summing to 61 s.", "Together these used 2.6 vCPU-hours."]}}